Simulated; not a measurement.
{"formula": "Ca4Pd5P5", "space_group": "Cmcm", "property": "plasma frequency and Fermi velocity", "method": {"name": "r²SCAN", "program": "The DFT code and BoltzTraP2 26.3.1", "known_error": "In our tests on 28 metals, its plasma frequencies missed the measured ones by 13% in the median and were mostly too high, most of all in the magnets Fe and FeSn, at 1.7 and 2.6 times the measured."}, "notes": ["BoltzTraP2 interpolated the bands from 3615 irreducible k-points. The sums over the Fermi surface are at 300 K, without spin–orbit coupling. The plasma frequency is Drude's, unscreened. All electrons are taken to have one mean free path λ, which isn't calculated. Correlations that make electrons heavier are left out."], "structure": {"cell": {"a": 4.086, "b": 31.148, "c": 8.186}, "sites": [["Ca", "8f", 0, 0.1939, 0.0054], ["Ca", "8f", 0, 0.4204, 0.5015], ["Pd", "4a", 0, 0, 0], ["Pd", "4c", 0, 0.1194, 0.25], ["Pd", "4c", 0, 0.4999, 0.25], ["Pd", "4c", 0, 0.7346, 0.25], ["Pd", "4c", 0, 0.8789, 0.25], ["P", "4c", 0, 0.0447, 0.25], ["P", "4c", 0, 0.2709, 0.25], ["P", "4c", 0, 0.3422, 0.25], ["P", "4c", 0, 0.6577, 0.25], ["P", "4c", 0, 0.9542, 0.25]], "relaxed_in": "r²SCAN", "starting_structure": "a calculated one from the Materials Project"}, "values": {"plasma_frequency_eV": 3.08, "rms_fermi_velocity_1e5_m_per_s": 4.54, "resistivity_times_mean_free_path_1e-16_ohm_m2": 25.5, "lowest_plasma_frequency_eV": 2.27, "highest_plasma_frequency_eV": 3.95, "resistivity_times_mean_free_path_along_best_axis_1e-16_ohm_m2": 15.3, "resistivity_times_mean_free_path_along_worst_axis_1e-16_ohm_m2": 40.1}, "ground_state": {"method": "r²SCAN", "program": "dft", "energy_above_hull_meV_per_atom": 1, "magnetic_order": "none"}, "notes_on_the_results": {"notes": ["The plasma frequency is 3.95 eV along a, 2.77 along b and 2.27 along c, with a root mean square of 3.08. On their own k-mesh, these sums have 0.33 states per eV and atom at the Fermi level.", "The resistivity times λ is 15.3 × 10⁻¹⁶ Ω m² along a, 36.0 along b and 40.1 along c, with a harmonic mean of 25.5."]}, "run_times": {"this_property": ["r²SCAN single point with band energies, 19 runs (28 atoms, 120 k-points): from 36 s (bands at 40 k-points) to 2.6 min (bands at 602 k-points) on 16 vCPUs (AMD EPYC), summing to 32 min.", "BoltzTraP2, band interpolation and Boltzmann transport, 5 runs (28 atoms): from 3 s (10 bands, 40 irreducible k-points) to 15 s (11 bands, 1,380 irreducible k-points) on 4 vCPUs (AMD EPYC), summing to 32 s.", "BoltzTraP2, band interpolation and Boltzmann transport (28 atoms, 11 bands, 3,615 irreducible k-points): 49 s on 32 vCPUs (AMD EPYC).", "Together these used 9.1 vCPU-hours."]}}